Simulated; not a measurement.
{"formula": "RbP5", "space_group": "Pmc2_1", "property": "Bader charges", "method": {"name": "r²SCAN+rVV10, with Bader's analysis of the density", "program": "our DFT code", "known_error": "In our tests on over 100 crystals, our DFT code's and VASP's mean charges of an element differed by 0.01 e in the median, and by about 0.3 e at most, in perchlorates, where our DFT code's match a calculation with all the electrons."}, "notes": ["Sites are numbered by element in the order of the structure's list, and are given only where an element's atoms differ by 0.05 e or more.", "A Bader charge is not an oxidation state: in a salt it's usually smaller, and in an alloy it also counts how the atoms share the space.", "Our own script averages the atoms' charges, and gives any maximum of the density on a bond between two like atoms of a non-metal or metalloid to those atoms.", "The remaining notes are on the crystal's structure and ground state.", "The gap in r²SCAN+rVV10 is typically 20 to 30% too narrow, by our tests."], "caution": "The crystal's structure or ground state is in some doubt; see the notes after the results.", "structure": {"cell": {"a": 6.547, "b": 7.392, "c": 12.501}, "sites": [["Rb", "2a", 0, 0.0069, 0], ["Rb", "2b", 0.5, 0.1746, 0.1602], ["P", "2a", 0, 0.3518, 0.2105], ["P", "2a", 0, 0.3658, 0.6681], ["P", "2a", 0, 0.3924, 0.3803], ["P", "2b", 0.5, 0.2074, 0.5235], ["P", "2b", 0.5, 0.3728, 0.6688], ["P", "2b", 0.5, 0.3941, 0.392], ["P", "4c", 0.245, 0.4093, 0.9168], ["P", "4c", 0.249, 0.2433, 0.7638]], "relaxed_in": "r²SCAN+rVV10", "starting_structure": "a calculated one from the Open Quantum Materials Database"}, "values": {"mean_charges_e": {"Rb": 0.8, "P": -0.16}, "charges_of_unlike_sites_e": {"P1": -0.31, "P2": -0.07, "P3": -0.07, "P4": -0.37, "P5": -0.05, "P6": -0.07, "P7": -0.15, "P8": -0.18}, "mean_basin_volumes_Å3": {"Rb": 28.6, "P": 24.5}}, "ground_state": {"method": "r²SCAN+rVV10", "program": "our DFT code", "energy_above_hull_meV_per_atom": 0, "magnetic_order": "none"}, "notes_on_the_results": {"notes": ["The remaining notes are on the crystal's structure and ground state.", "Learned potentials relaxed some other structures of this formula and put them higher, and DFT didn't calculate them, so one may still be lower."]}, "run_times": {"this_property": ["Our DFT code, r²SCAN+rVV10 single point with Bader charges (24 atoms, 64 k-points): 18 s on 16 vCPUs (AMD EPYC)."]}}